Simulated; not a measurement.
{"formula": "BaAu11Al", "space_group": "C2/m", "property": "orbital make-up of the electronic states", "method": {"name": "r²SCAN, with Löwdin's projections of the states", "program": "our DFT code", "known_error": "In our tests on 61 crystals, our DFT code and VASP agreed within 0.05 eV on a centre and 1 point on a share nine times in ten, but another choice of orbitals often changes a share by 10 to 60% of itself, and typically moves a centre by 0.1 eV, or by 0.3 for an early metal's d and 0.7 for a metal's p."}, "notes": ["Our DFT code projects the states on free atoms' orbitals, made orthogonal by Löwdin's method, and our own script averages over energy, so counts and shares are approximate.", "A shell's centre is the mean energy of the middle 80% of its filled states, over all its element's atoms, and its marks are the means around their 10% and 90% points. Its count includes its share of the bonds, so a formally empty shell has one too.", "Energies are from the Fermi level, and states are counted down to −12 eV, or −17 for Ba 5p and Al 3p. A shell may have gaps between its marks, so its centre is a mean and needn't be a level. Weight in a distant band can pull a mark far out, and the centre too.", "Densities of states are of both spins, and are converged to about 5%, except beside narrow peaks and in dips. Those at the Fermi level are averaged over about 0.1 eV, so beside a steep edge they take in its tail.", "The empty d shell of Ba is projected on for the shares, and not for the counts.", "The d shell of Ba is wide enough to take in part of the neighbours' states, so its weight at the Fermi level can be too high.", "These states are calculated without spin–orbit coupling, which would split Au 5d and Ba 5p."], "caution": "Some of these results are doubtful; see the notes after them.", "values": {"filled_shells": {"Ba 5p": {"electrons_per_atom": 6.0, "centre_eV": -13.48, "lower_mark_eV": -13.5, "upper_mark_eV": -12.6}, "Au 5d": {"electrons_per_atom": 9.8, "centre_eV": -4.42, "lower_mark_eV": -6.3, "upper_mark_eV": -2.6}, "Al 3p": {"electrons_per_atom": 2.6, "centre_eV": -4.22, "lower_mark_eV": -7.4, "upper_mark_eV": -0.5}}, "states_at_the_fermi_level_per_eV_per_atom": 0.26, "mean_states_per_eV_per_atom_in_ranges_from_the_fermi_level": {"−1.5 to 0 eV": 0.29, "−0.3 to 0 eV": 0.3, "0 to 0.3 eV": 0.23, "0 to 1.5 eV": 0.31}, "shares_at_the_fermi_level_percent": {"Au 5d": 24, "Al 3p": 13, "Ba 5d": 10, "the rest": 53}, "states_at_the_fermi_level_per_eV_per_atom_of_its_element": {"Ba 5d": 0.34, "Au 5d": 0.073, "Al 3p": 0.43}}, "structure": {"cell": {"a": 5.501, "b": 12.956, "c": 7.432, "beta": 106.82}, "sites": [["Ba", "2a", 0, 0, 0], ["Au", "2c", 0, 0, 0.5], ["Au", "4e", 0.25, 0.25, 0], ["Au", "8j", 0.0813, 0.3905, 0.2359], ["Au", "8j", 0.1447, 0.1782, 0.3497], ["Al", "2d", 0, 0.5, 0.5]], "relaxed_in": "r²SCAN", "starting_structure": "a calculated one from the Alexandria database"}, "ground_state": {"method": "r²SCAN", "program": "our DFT code", "energy_above_hull_meV_per_atom": 11, "magnetic_order": "none"}, "notes_on_the_results": {"notes": ["Within 1.5 eV of the Fermi level the density of states, per eV and atom and averaged over about 0.1 eV, is highest (0.37) at +1.30 eV. Within 1.5 eV of the Fermi level it is lowest (0.23) at +0.25 eV.", "The rest of the states lies in shells that aren't named, such as most elements' outer s, or in no orbital, as between the atoms. At the Fermi level it is so large that the named shells are a poor description. Most metals' empty p shells aren't projected on, so their neighbours' counts and shares take in part of that weight."]}, "run_times": {"this_property": ["Our DFT code, r²SCAN single point with density of states, 2 runs (13 atoms, 245 k-points, 1,764-point k-mesh for the density of states): 78 to 97 s each on 16 vCPUs (AMD EPYC).", "Of these, the runs added for the analysis of the shells (methods run: r²SCAN) used 21 vCPU-minutes.", "Of these, the runs added for the analysis of the Fermi level (methods run: r²SCAN) used 26 vCPU-minutes.", "A calculation may also rest on runs that weren't added for it."]}}